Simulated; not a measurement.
{"series": "Adatoms on Ta(110) with Mo in a quarter of its top layer", "what_changes": "the adatom", "about": "These values are gathered from the members' own records, and the series may have further members that aren't given here. A pair of members is compared in the methods that have both. The methods disagree on it if two put it in opposite orders, each by more than any stated margin, and it's otherwise too close to tell if one is within that margin. Signs are counted likewise. A percentage is null where the mean size is within the margin. Agreement between methods doesn't show that they're right.", "quantities": [{"quantity": "barrier for hopping, in the easiest direction, in eV", "methods_and_checks": ["Plane-wave PAW in the DFT code. Sites and paths were searched on a learned potential that was corrected to each member's first method, and were converged in every semilocal one, while any hybrid's values are single points. A barrier for hopping is the highest saddle on the lowest route that was found from the adatom's lowest site to a copy of it, less that site's energy. On flat faces, mostly of metals, r²SCAN+rVV10's barriers have a median error of 26% against 87 measurements, which misses our mark of 20%. No strained, capped, alloyed or partly covered metal was among them."], "members": [{"member": "Co", "note": "Its own record lists a doubt.", "r²SCAN+rVV10": 0.631, "PBEsol": 0.737, "RPBE": 0.633}, {"member": "Cu", "note": "Its own record lists a doubt.", "r²SCAN+rVV10": 0.414, "PBEsol": 0.448, "RPBE": 0.356}, {"member": "Mo", "note": "Its own record lists a doubt.", "r²SCAN+rVV10": 1.103, "PBEsol": 1.123, "RPBE": 1.07}, {"member": "Ru", "note": "Its own record lists a doubt.", "r²SCAN+rVV10": 0.825, "PBEsol": 0.854, "RPBE": 0.777}, {"member": "W", "note": "Its own record lists a doubt.", "r²SCAN+rVV10": 1.332, "PBEsol": 1.332, "RPBE": 1.273}], "agreement": {"margin": 0.02, "all methods": {"on_each_member's_sign": {"agree": 5, "disagree": 0}, "on_each_pair's_order": {"agree": 10, "disagree": 0}}, "PBEsol against r²SCAN+rVV10": {"on_each_member's_sign": {"agree": 5, "disagree": 0}, "on_each_pair's_order": {"agree": 10, "disagree": 0}, "mean_difference": 0.0378, "mean_absolute_difference_as_percent_of_the_mean_size": 4.4, "mean_absolute_difference_in_changes_between_members_as_percent_of_their_mean_size": 9.8}, "RPBE against r²SCAN+rVV10": {"on_each_member's_sign": {"agree": 5, "disagree": 0}, "on_each_pair's_order": {"agree": 10, "disagree": 0}, "mean_difference": -0.0392, "mean_absolute_difference_as_percent_of_the_mean_size": 4.6, "mean_absolute_difference_in_changes_between_members_as_percent_of_their_mean_size": 6.4}}}, {"quantity": "adsorption energy, in eV", "methods_and_checks": ["Plane-wave PAW in the DFT code. Sites and paths were searched on a learned potential that was corrected to each member's first method, and were converged in every semilocal one, while any hybrid's values are single points. An adsorption energy is from the clean slab and the free atom, and is negative where the atom binds. Against 26 measured adsorption energies of metal atoms, nearly all on metals, r²SCAN+rVV10's median error is 26% (0.53 eV; always guessing the measured median gives 15%), and it binds too strongly in 21. That misses our mark of 10%."], "members": [{"member": "Co", "note": "Its own record lists a doubt.", "r²SCAN+rVV10": -4.57, "PBEsol": -5.505, "RPBE": -4.262}, {"member": "Cu", "note": "Its own record lists a doubt.", "r²SCAN+rVV10": -4.001, "PBEsol": -3.948, "RPBE": -3.176}, {"member": "Mo", "note": "Its own record lists a doubt.", "r²SCAN+rVV10": -5.038, "PBEsol": -6.068, "RPBE": -4.876}, {"member": "Ru", "note": "Its own record lists a doubt.", "r²SCAN+rVV10": -6.755, "PBEsol": -7.637, "RPBE": -6.264}, {"member": "W", "note": "Its own record lists a doubt.", "r²SCAN+rVV10": -6.675, "PBEsol": -7.476, "RPBE": -6.255}], "agreement": {"margin": 0.02, "all methods": {"on_each_member's_sign": {"agree": 5, "disagree": 0}, "on_each_pair's_order": {"agree": 9, "disagree": 0, "too_close_to_tell": 1}}, "PBEsol against r²SCAN+rVV10": {"on_each_member's_sign": {"agree": 5, "disagree": 0}, "on_each_pair's_order": {"agree": 10, "disagree": 0}, "mean_difference": -0.719, "mean_absolute_difference_as_percent_of_the_mean_size": 13.7, "mean_absolute_difference_in_changes_between_members_as_percent_of_their_mean_size": 30.2}, "RPBE against r²SCAN+rVV10": {"on_each_member's_sign": {"agree": 5, "disagree": 0}, "on_each_pair's_order": {"agree": 9, "disagree": 0, "too_close_to_tell": 1}, "mean_difference": 0.441, "mean_absolute_difference_as_percent_of_the_mean_size": 8.2, "mean_absolute_difference_in_changes_between_members_as_percent_of_their_mean_size": 19.8}}}]}